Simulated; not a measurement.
{"formula": "La2NiGeO6", "space_group": "P2_1/c", "property": "magnetic ordering temperature, exchange couplings and magnons", "method": {"name": "r²SCAN+U (U = 2.4 eV on Ni) fit to collinear orders' energies, with a classical Monte Carlo", "program": "The DFT code and UppASD 6.0.2", "known_error": "On oxides and fluorides with a U it was mostly too low, and came within a quarter of the measured ordering temperature for 7 of 9 in our first test but only 1 of 11 in a second, where it gave 0.1 to 2 times the measured one, and it was far too high for a ferromagnetic iodide."}, "notes": ["The couplings are from the energies of collinear orders, with the relaxed crystal held. 17 runs were made, in cells of up to 40 atoms. The k-meshes have 18 to 36 points.", "The Curie–Weiss temperature is much rougher than an ordering temperature, and can have the wrong sign where couplings compete.", "A coupling's neighbours are the number of such pairs that an atom of its first site has, on average.", "With the same couplings, quantum spins S would have mean-field and Curie–Weiss temperatures (S + 1)/S times as large as these classical ones.", "With a U the couplings and magnons may still be too strong. Classical spins order too low, which can hide that in the temperature.", "The remaining notes are on the crystal's structure and ground state.", "In our tests on oxides of divalent Mn or Ni, the gap in r²SCAN with a U was mostly too narrow, by up to 1.8 eV.", "r²SCAN+U can choose the wrong magnetic order, or give one to a crystal that really has none."], "caution": "Some of these results are doubtful; see the notes after them.", "structure": {"cell": {"a": 5.525, "b": 5.492, "c": 9.522, "beta": 125.26}, "sites": [["La", "4e", 0.2553, 0.023, 0.75], ["Ni", "2a", 0, 0, 0], ["Ge", "2d", 0.5, 0, 0.5], ["O", "4e", 0.1907, 0.0092, 0.2611], ["O", "4e", 0.2741, 0.7149, 0.0375], ["O", "4e", 0.3256, 0.2335, 0.0381]], "relaxed_in": "r²SCAN+U (U = 2.4 eV on Ni)", "starting_structure": "a calculated one from the Alexandria database"}, "values": {"neel_temperature_K": 10, "mean_field_temperature_K": 21, "curie_weiss_temperature_K": -50, "model_keeps_the_order": true, "magnon_bandwidth_meV": 9.4, "fastest_magnon_speed_km_per_s": 5.6, "mean_spins_with_what_they_induce_μB": {"Ni": 2.0}, "chief_couplings": [{"pair": "Ni–Ni", "distance_Å": 5.5, "neighbours": 2, "spins": "opposed", "J_meV": -1.6}, {"pair": "Ni–Ni", "distance_Å": 5.5, "neighbours": 6, "spins": "67% opposed", "J_meV": -1.01}, {"pair": "Ni–Ni", "distance_Å": 5.5, "neighbours": 4, "spins": "half opposed", "J_meV": -0.98}, {"pair": "Ni–Ni", "distance_Å": 7.78, "neighbours": 2, "spins": "parallel", "J_meV": 0.1}, {"pair": "Ni–Ni", "distance_Å": 7.78, "neighbours": 2, "spins": "parallel", "J_meV": 0.04}]}, "ground_state": {"method": "r²SCAN+U", "program": "dft", "energy_above_hull_meV_per_atom": 0, "magnetic_order": "antiferromagnetic"}, "notes_on_the_results": {"notes": ["They are fitted to E = −Σ J e·e over pairs of unit vectors, so a positive J favours parallel spins. There are 6 couplings, out to 7.8 Å, which take in those of longer bonds. The fit has no separate term for one bond within that reach, at 7.79 Å, so its coupling is either missing or taken in by others. The fit misses the energies by 0.01 meV per spin, where those energies span 9.2 meV per spin.", "All of one atom's couplings add up to: Ni +5.49 meV. In such a sum each counts as positive where it favours this order. In the model, parallel spins lie 9.2 meV per spin above this order, with the structure held.", "In the model this order is stable against every small turn, so no spiral, canting or other order lies lower.", "Couplings that oppose this order cancel 42% of those that favour it. The Monte Carlo's figure is sensitive to errors in that share.", "The magnons are from linear spin-wave theory without anisotropy. The lowest branch's long waves travel at up to 1.9 km/s. Another branch, with little or no gap, reaches 5.6 km/s, by the same theory in our own scripts. The second is taken as the magnons' speed."]}, "run_times": {"this_property": ["r²SCAN+U single point, 16 runs (spin-polarised): from 12 s to 20 s (both of those: 40 atoms, 24 k-points) on 16 vCPUs (AMD EPYC), summing to 4.3 min.", "r²SCAN+U single point (20 atoms, 36 k-points, spin-polarised): 24 s on 4 vCPUs (AMD EPYC).", "UppASD, classical Heisenberg Monte Carlo temperature scan with the model's ground state and spin waves (4 spins and 32 couplings per cell, supercells of some thousands of spins): 24 s on 16 vCPUs (AMD EPYC).", "Together these used 76 vCPU-minutes."]}}